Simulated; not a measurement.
{"material": "amorphous Co₇₇B₁₈Ta₅", "nominal_atomic_percent": {"B": 18.0, "Co": 77.0, "Ta": 5.0}, "how_its_cells_were_made": "The learned potential PET-OMat-S 1.0 cooled 4 melts of about 100 atoms (starting temperature 2500 to 2800 K) at 70 to 77 K/ps, with its pressure corrected to DFT's, to 45% of their starting temperature, and then to 300 K in a few ps. VASP, in r²SCAN at one k-point, with collinear spin from a ferromagnetic start, then relaxed each glass's atoms and volume at 0 K. So fast a quench leaves more disorder than a real glass has, and the composition may really crystallise or unmix.", "cell": "Number 2 of 4. One cell's values scatter about the glass's.", "atoms_in_the_cell": {"B": 18, "Co": 77, "Ta": 5}, "structure": {"method": "A learned potential's quench, relaxed in r²SCAN by VASP.", "cubic_cell_side_angstrom": 10.066, "positions_angstrom": {"B": [[3.01, 1.18, 7.77], [9.77, 2.4, 7.53], [2.17, 9.02, 4.86], [3.34, 6.06, 5.64], [2.68, 1.79, 2.46], [2.59, 1.69, 0.63], [7.53, 2.67, 1.92], [4.76, 8.16, 8.37], [9.67, 1.69, 3.97], [2.16, 0.67, 9.34], [5.46, 7.19, 9.59], [5.8, 2.64, 5.09], [4.02, 8.29, 2.83], [9.27, 5.07, 9.36], [8.59, 1.88, 0.5], [8.35, 4.34, 5.66], [1.73, 7.52, 8.58], [5.06, 5.39, 2.09]], "Co": [[5.42, 5.3, 0.07], [3.79, 3.45, 0.13], [7.5, 9.72, 6.61], [4.18, 8.27, 4.72], [8.5, 4.04, 7.69], [9.97, 3.18, 9.52], [4.69, 2.16, 6.83], [3.08, 9.25, 8.44], [6.8, 7.45, 0.91], [9.69, 4.6, 3.8], [9.13, 9.0, 7.92], [4.27, 1.32, 9.32], [8.44, 0.79, 2.28], [3.85, 2.12, 4.42], [1.63, 7.04, 4.98], [0.94, 0.84, 2.61], [9.77, 6.72, 8.16], [1.49, 5.12, 9.46], [1.65, 3.34, 1.28], [4.42, 1.44, 1.66], [1.42, 2.95, 3.67], [6.12, 0.56, 8.16], [8.15, 8.22, 2.83], [3.66, 4.43, 7.97], [0.13, 8.89, 1.7], [1.14, 8.6, 6.75], [5.57, 0.49, 5.16], [0.85, 4.11, 7.45], [8.45, 1.35, 8.54], [5.28, 9.31, 10.04], [1.62, 5.35, 2.84], [1.9, 6.06, 7.21], [7.61, 6.46, 6.81], [10.02, 5.09, 1.25], [0.43, 1.08, 0.32], [1.82, 4.65, 5.19], [9.06, 7.95, 5.59], [3.44, 6.7, 9.13], [1.45, 0.98, 4.99], [3.13, 5.39, 1.1], [6.57, 1.44, 0.49], [0.23, 9.19, 4.1], [3.63, 3.76, 2.79], [9.83, 5.72, 5.91], [3.36, 0.11, 6.12], [9.13, 7.09, 0.41], [6.93, 8.1, 8.49], [0.91, 0.76, 7.76], [3.31, 0.06, 3.53], [0.76, 8.99, 9.42], [7.43, 2.07, 6.34], [3.42, 7.67, 6.8], [5.7, 3.48, 1.49], [9.54, 2.91, 2.12], [2.34, 2.61, 6.39], [1.5, 7.1, 0.75], [7.69, 5.93, 4.48], [5.38, 6.14, 7.72], [9.89, 2.99, 5.61], [4.09, 4.19, 5.54], [6.13, 1.86, 3.21], [9.48, 0.65, 6.03], [7.9, 0.25, 4.38], [2.08, 7.92, 2.93], [4.36, 7.28, 1.27], [5.49, 8.69, 6.64], [6.82, 8.23, 4.84], [5.42, 6.31, 5.44], [6.42, 4.28, 6.22], [3.7, 6.07, 3.6], [5.75, 4.4, 3.8], [7.45, 5.87, 9.11], [7.88, 3.1, 4.07], [2.09, 2.67, 8.87], [7.83, 3.72, 0.16], [9.89, 6.82, 3.23], [5.86, 6.98, 3.16]], "Ta": [[2.89, 9.47, 1.05], [7.6, 5.3, 2.04], [5.9, 9.53, 2.5], [8.09, 9.52, 0.22], [6.1, 3.26, 8.61]]}}, "density": {"method": "The volume that VASP's r²SCAN gave after the learned potential's quench.", "known_error": "Against 31 measured amorphous metals it was 3% high on average, and its root-mean-square error in a change was 9%.", "g_per_cm3": 9.18}}